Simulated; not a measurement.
{"formula": "Ba2LaIrO6", "space_group": "C2/m", "property": "magnetic moments under pressure", "method": {"name": "r²SCAN, from cells of slightly less and more volume with the shape and atoms relaxed, at 0 K", "program": "dft", "known_error": "In our tests of r²SCAN on three strongly magnetic metals, the net moment's fall with pressure was within 12% of the measured one in two of them, but three times too small in YFe₂, and in 29 crystals whose d ln m/d ln V was 1 or more, another meta-GGA found no magnetic order in half, and typically differed by a factor of two in the rest."}, "notes": ["The values leave out spin–orbit coupling.", "The remaining notes are on the crystal's structure and ground state.", "Without a U, r²SCAN can turn an insulating oxide or halide with moments into a metal.", "The magnetic orders were compared without spin–orbit coupling, which is strong on Ir, and can change which is lowest.", "r²SCAN can give a metal moments that are too large, or that the real one lacks, and can choose the wrong order."], "caution": "Some of these results are doubtful; see the notes after them.", "values": {"log_moment_slope_with_log_volume": 0.08, "hydrostatic_bulk_modulus_GPa": 134}, "structure": {"cell": {"a": 10.472, "b": 6.034, "c": 6.106, "beta": 125.31}, "sites": [["Ba", "4i", 0.2477, 0, 0.7454], ["La", "2a", 0, 0, 0], ["Ir", "2d", 0, 0.5, 0.5], ["O", "4i", 0.2732, 0, 0.2273], ["O", "8j", 0.024, 0.2704, 0.2975]], "relaxed_in": "r²SCAN", "starting_structure": "a calculated one from the Materials Project"}, "ground_state": {"method": "r²SCAN", "program": "dft", "energy_above_hull_meV_per_atom": 0, "magnetic_order": "ferromagnetic"}, "notes_on_the_results": {"notes": ["With 2% less and more volume (steps of 0.02 in ln V), and the shape and atoms relaxed, in the same magnetic order, the pressure changes by +2.79 and −2.56 GPa, which is a bulk modulus of 134 GPa. Each 1% of volume changes a by 0.34%, b by 0.38% and c by 0.26%, and the angles too.", "The integral of the spin density's size, which is 0.21 μB per atom, changes by −0.15% when squeezed and by +0.16% when stretched, so d ln m/d ln V is 0.08. The net moment doesn't change.", "Its elastic constants didn't settle whether the structure is mechanically stable, and these results are for it with its symmetry kept.", "The remaining notes are on the crystal's structure and ground state.", "Spin–orbit coupling takes the ground state's density of states at the Fermi level from 0.34 to 0.19 per eV per atom.", "By the formula's charges, its Ir has four 5d electrons, and in an octahedron spin–orbit coupling usually leaves such an ion with no moment (J = 0). So the real crystal may well have no moments on Ir, and no order of them. In our tests K₂OsBr₆ and Ba₂YIrO₆ kept their moments even with the coupling, though both are really non-magnetic (Warzanowski et al., doi:10.1103/PhysRevB.108.125120, 2023; and Hammerath et al., arXiv:1707.06027, 2017)."]}, "run_times": {"this_property": ["r²SCAN relaxation in a fixed cell, 9 runs (10 atoms, 8×8×8 k-mesh, spin-polarised): from 28 s to 1.9 min (both of those: 4 steps) on 16 vCPUs, summing to 8.9 min."]}}